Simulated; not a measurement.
{"fragment": "HCOO", "formula": "CHO2", "covered_by": "CH3C*, 4 in the cell, or 4.0 a nm²", "face": "Rh(111)", "about": "Part of a network of reactions for the thermal atomic layer deposition of Rh on itself. The slab was cut from the crystal at rev-vdW-DF2's lattice (a = 3.811 Å), and is 6.6 Å thick, with its lowest 50% of atoms held. In rev-vdW-DF2's tests of this slab with Cl, CO and an adatom, a finer k-mesh than the energies' moved an energy of adsorption by up to 0.01 eV (0.6%), a wider cell (where the site was the same) by 0.04 eV (2.1%), and more held layers by 0.06 eV (3.0%), where the percentages are of those energies' mean size. The clean slab has no moment in rev-vdW-DF2, but r²SCAN+rVV10 has a magnetic state that is 3 meV an atom lower, which isn't used.", "method": "Plane-wave PAW DFT in our DFT code. rev-vdW-DF2 made the structures and vibrations, from starts that learned potentials proposed, and r²SCAN+rVV10, optB88-vdW and RPBE are single points on those structures. optB88-vdW is close kin to rev-vdW-DF2, so their agreement shows little. RPBE has no dispersion, so it binds large fragments too weakly, to the slab and to each other. A star marks what is adsorbed. Energies are electronic, with no zero-point energy unless they say so. PET-MAD ran with D3 dispersion. The slab is Rh64, with its lowest 32 atoms held, in a cell of 1.01 nm² by 22.5 Å, with a dipole correction. Its k-mesh is 2×2 shifted for structures and 3×3 shifted for energies, which are extrapolated from a Gaussian smearing of 0.2 eV. Each energy had a search for lower electronic states. rev-vdW-DF2's also tested for a magnet, and the other methods have spin only where it found one. In a bond or a structure the slab's atoms are marked (s) and the layer's (l), and z is from the slab's highest atom under the layer alone. Atoms count as bonded within 1.22 times the sum of their covalent radii plus 0.1 Å, and hollows of different stacking aren't told apart. Wavenumbers are with the slab held still, so by the reduced mass the stretch of a bond to one of its atoms is too low, by up to about half where that atom is much the lighter. The layer is held still too, so the stretch of a heavy atom's bond to one of its light atoms can be several times too low. The layer's copies are spectators, and whatever the equation names is added to them. Every structure has that same count, which stay whole on the slab but are arranged anew, and its energy is taken against the layer alone, as its own search arranged it, which needn't be the lowest way. What is added can squeeze the spectators into the rest of a small cell, which can cost more than on a wide face at this coverage. Only a metal atom that is added, bare or in a complex, may bond to spectators, and not if one of its ligands is their like. Any other bond to one counts as another species, and so as another step. Whether such a layer would form, or last at a process's temperature, isn't tested here.", "the_layer_alone_in_rev-vdW-DF2": {"copies_by_their_bonds": {"C to 3 Rh": 4}}, "known_errors": ["Against 9 binding energies of H, O and small molecules on Ru, Rh and Ir, derived from measurements, the mean absolute error was 0.33 eV (29% of the mean size) in rev-vdW-DF2, 0.49 (43%) in r²SCAN+rVV10, 0.33 (29%) in optB88-vdW and 0.29 (25%) in RPBE. In rev-vdW-DF2, all of them were too strong. RPBE's error is mostly that of NH₃ and two alkanes, which it binds too weakly or not at all. In rev-vdW-DF2, 7 differences between them of over 0.2 eV (0.61 on average) were 25% off, and 100% had the right sign. So rev-vdW-DF2 missed our pass mark (0.2 eV and 25%, with differences under 50% off and 85% right in sign). Trends between faces are barely tested. No measured case had a halogen, a precursor or a large ligand, or was on Mo or a compound.", "That check is of clean faces. Among spectators only two values were checked, water's binding among O on Ru and CO's barrier to burning among O on Rh (with 0.44 of a layer, against the measured 0.5), and the mean absolute error was 0.18 eV (20% of the mean size) in rev-vdW-DF2, 0.33 (37%) in r²SCAN+rVV10, 0.18 (21%) in optB88-vdW and 0.27 (30%) in RPBE. These are too few for a pass.", "A lower arrangement may exist. A fragment that is no step's reactant has seldom had such a start.", "Of 161 random states and tops on covered faces, a search twice as long from another seed found one lower by over 0.1 eV for 29 (18%), by 1.12 eV at most, and only a higher one for 25. It found one for 1 of the 2 that had none.", "In 14 random cases with no spin in the narrower cells, VASP's r²SCAN+rVV10 gave the saddles' heights over their two ends within 0.008 eV of this program's on average (1.0% of their mean size), and 0.04 eV at worst."], "search": "The learned potential PET-MAD relaxed 56 starts, and then 32 changes to the lowest. Another learned potential relaxed the lowest again. DFT relaxed 4 of the proposed structures.", "reaction": "2 H2O(g) + CH4(g) → HCOO* + 3.5 H2(g)", "its_energy_eV": {"covered": {"rev-vdW-DF2": 1.13, "r²SCAN+rVV10": 1.18, "optB88-vdW": 0.94, "RPBE": 2.19, "range": "1.25 eV, 92% of their mean size (0.24 eV without RPBE)", "signs": "agree"}, "clean": {"rev-vdW-DF2": 1.13, "r²SCAN+rVV10": 1.17, "optB88-vdW": 0.98, "RPBE": 2.0}}, "rise_from_the_clean_face_eV": {"rev-vdW-DF2": 0.0, "r²SCAN+rVV10": 0.01, "optB88-vdW": -0.04, "RPBE": 0.19, "range": "0.23 eV, of values near zero (0.05 eV without RPBE)", "signs": "differ, but only by RPBE's"}, "in_rev-vdW-DF2": {"bonded": "O to 1 Rh (×2)", "bonded_on_the_clean_face": "O to 1 Rh (×2)", "bonds_to_the_slab_Å": {"O1–Rh(s)": [2.12], "O4–Rh(s)": [2.13]}, "own_bonds_Å": {"O1–C2": 1.26, "C2–H3": 1.11, "C2–O4": 1.27}, "bader_charge_e": -0.58, "bader_charges_e": {"O1": -1.1, "C2": 1.58, "H3": 0.05, "O4": -1.1}, "work_function_eV": {"the_layer_alone": 4.1, "with_it": 4.02}, "wavenumbers_cm-1": "87 121 131 285 307 320 748 953 1295 1324 1506 2901", "to_the_nearest_spectators_Å": ["O4–H(l) 2.43", "O4–H(l) 2.62", "O1–H(l) 3.47"], "structure_Å": "O1 0.00 0.00 2.10; C2 -0.56 0.99 2.65; H3 -0.55 0.99 3.76; O4 -1.13 1.98 2.11; Rh(s) 0.07 -0.15 -0.02; Rh(s) -1.23 2.15 -0.01; H(l) -3.08 3.01 3.13; H(l) -1.01 4.39 3.14; H(l) -0.60 -3.26 3.14"}, "run_times": ["a search for a fragment's layers with the learned potential PET-MAD (124 atoms): 2,012 s on 16 vCPUs (AMD EPYC).", "anneals by molecular dynamics, and relaxations with a learned potential, and not DFT (84 atoms): 97 s on one shared H100.", "relaxations with a learned potential, and not DFT, 2 runs (84 to 88 atoms): 1 to 2 s each on one shared H100.", "rev-vdW-DF2 relaxation of a slab in our DFT code, 8 runs (84 to 88 atoms): 39 to 174 s each on 16 vCPUs (AMD EPYC, Intel Xeon).", "rev-vdW-DF2 single point on a slab in our DFT code, with a search for lower electronic states, 3 runs (84 to 88 atoms): 71 to 590 s each on 16 vCPUs (AMD EPYC, Intel Xeon).", "a search for a fragment's poses with the learned potential PET-MAD (68 atoms): 544 s on 16 vCPUs (AMD EPYC).", "a search for a fragment's poses among spectators with the learned potential PET-MAD (88 atoms): 295 s on 16 vCPUs (AMD EPYC).", "r²SCAN+rVV10 single point on a slab in our DFT code, with a search for lower electronic states, 2 runs (84 to 88 atoms): 99 to 331 s each on 16 vCPUs (AMD EPYC, Intel Xeon).", "optB88-vdW single point on a slab in our DFT code, with a search for lower electronic states, 2 runs (84 to 88 atoms): 45 to 74 s each on 16 vCPUs (AMD EPYC, Intel Xeon).", "RPBE single point on a slab in our DFT code, with a search for lower electronic states, 2 runs (84 to 88 atoms): 30 to 35 s each on 16 vCPUs (AMD EPYC).", "rev-vdW-DF2 force constants of an adsorbate by finite differences in our DFT code (88 atoms): 401 s on 16 vCPUs (AMD EPYC)."]}